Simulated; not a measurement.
{"formula": "LaAgAl2", "space_group": "R-3m", "property": "relaxed structure and formation energy", "method": {"name": "r²SCAN", "program": "dft", "known_error": "On alloys and other crystals with few anions or none in our tests, it missed measured formation enthalpies by 0.05 eV per atom and volumes by 1.5% on average. Its competing phases and elements may have used any of our builds. Put on one zero, their energies agreed within 0.13 meV per atom in nine of ten, but about one magnetic run in fifty ended in another state."}, "notes": ["A learned potential took the relaxation's first steps, and DFT finished it. No distortion of lower symmetry was looked for, except any that an order of spins or orbitals brings, so the crystal may be unstable against one.", "The hull is built from a list of measured and predicted phases of these elements, in the same method. Most of those were relaxed by a learned potential and then loosely by DFT, which in a few left the potential's cell as it was.", "In our tests the cohesive energies of 22 transition metals missed by 0.4 eV per atom on average, and a compound carries its elements' errors in proportion.", "The states at the Fermi level are averaged over about 0.1 eV.", "A label such as La1 counts that element's sites, in the structure's order.", "The formation energy is relative to double hcp La, fcc Ag and fcc Al.", "Our list of phases has no other structure of this formula, so none was compared."], "structure": {"cell": {"a": 5.7, "c": 27.177}, "sites": [["La", "3a", 0, 0, 0], ["La", "6c", 0, 0, 0.1426], ["Ag", "3b", 0, 0, 0.5], ["Ag", "6c", 0, 0, 0.3354], ["Al", "18h", 0.1642, 0.8358, 0.2521]], "relaxed_in": "r²SCAN", "before_relaxation": {"source": "a guess, made by putting other elements into another crystal's structure, and relaxing or resizing it with learned potentials", "space_group": "R-3m", "cell": {"a": 5.696, "c": 27.11}, "sites": [["La", "3a", 0, 0, 0], ["La", "6c", 0, 0, 0.1432], ["Ag", "3b", 0, 0, 0.5], ["Ag", "6c", 0, 0, 0.336], ["Al", "18h", 0.1639, 0.8361, 0.2528]]}}, "values": {"formation_energy_eV_per_atom": -0.447, "energy_above_hull_meV_per_atom": 17, "cohesive_energy_eV_per_atom": 3.94, "band_gap_eV": 0.0, "states_at_fermi_level_per_eV_per_atom": 0.51, "unenhanced_sommerfeld_coefficient_mJ_per_K2_per_mol_of_atoms": 1.2, "density_g_per_cm3": 5.88, "volume_Å3_per_atom": 21.24, "magnetic_order": "none", "dimensions_of_bonding": 3, "is_polar": false, "nearest_neighbours_Å": {"Ag–Al": 2.72, "La–Ag": 3.29, "La–Al": 3.3}, "neighbours": {"La1": "6 Ag at 3.29 Å, 12 Al at 3.61 Å and 2 La at 3.87 Å", "La2": "9 Al (6 at 3.30 and 3 at 3.39 Å), 3 Ag at 3.36 Å and 4 La (3 at 3.54 and 1 at 3.87 Å)", "Ag1": "6 Al at 2.86 Å and 6 La at 3.36 Å [icosahedron]", "Ag2": "6 Al (3 at 2.72 and 3 at 2.79 Å), 3 La at 3.29 Å and 3 Ag at 3.29 Å", "Al": "3 Ag (1 at 2.72, 1 at 2.79 and 1 at 2.86 Å), 4 Al (2 at 2.81 and 2 at 2.89 Å) and 5 La (2 at 3.30, 1 at 3.39 and 2 at 3.61 Å) [icosahedron]"}, "lowest_mixture_of_other_formulas": [{"formula": "La3Ag2Al7", "space_group": "R-3m", "share_of_atoms": 0.6, "formation_energy_eV_per_atom": -0.496, "structure_is_by_analogy": true}, {"formula": "LaAgAl", "space_group": "Imm2", "share_of_atoms": 0.2, "formation_energy_eV_per_atom": -0.439, "structure_is_by_analogy": true}, {"formula": "La2Ag5Al5", "space_group": "Pmmm", "share_of_atoms": 0.2, "formation_energy_eV_per_atom": -0.394, "structure_is_from": "Alexandria"}], "energy_above_that_mixture_meV_per_atom": 17}, "notes_on_the_results": {"notes": ["The relaxed crystal is itself among the listed phases, one built by analogy with a form of PrAgAl₂.", "No lower state came from starting with parallel or opposed spins."]}, "run_times": {"relaxation_and_ground_state": ["The learned potential PET-MAD, first guess at the structure, which DFT may not use (12 atoms): 10 s on 4 vCPUs (Intel Xeon).", "r²SCAN single point, 9 runs (12 atoms): from 11 s (196 k-points, light settings) to 48 s (196 k-points, spin-polarised, light settings) on 4 vCPUs (AMD EPYC), summing to 3.4 min.", "r²SCAN single point, 3 runs (24 atoms, spin-polarised, light settings): from 15 s (98 k-points) to 23 s (100 k-points) on 16 vCPUs (AMD EPYC), summing to 58 s.", "r²SCAN relaxation (12 atoms, 196 k-points, 4 steps): 10 s on 16 vCPUs (AMD EPYC).", "r²SCAN single point with band energies (12 atoms, 196 k-points, bands at 98 k-points): 12 s on 16 vCPUs (AMD EPYC).", "Together these used 36 vCPU-minutes."]}}